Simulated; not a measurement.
{"formula": "TiVAl2", "space_group": "P4/mmm", "property": "Bader charges", "method": {"name": "r²SCAN, with Bader's analysis of the density", "program": "our DFT code", "known_error": "In our tests on over 100 crystals, our DFT code's and VASP's mean charges of an element differed by 0.01 e in the median, and by about 0.3 e at most, in perchlorates, where our DFT code's match a calculation with all the electrons."}, "notes": ["A Bader charge is not an oxidation state: in a salt it's usually smaller, and in an alloy it also counts how the atoms share the space.", "Our own script averages the atoms' charges, and gives any maximum of the density on a bond between two like atoms of a non-metal or metalloid to those atoms.", "Electrons between the atoms, as in an electride, count as an atom's unless the density has a maximum there.", "The remaining notes are on the crystal's structure and ground state.", "r²SCAN can give a metal moments that are too large, or that the real one lacks, and can choose the wrong order."], "values": {"mean_charges_e": {"Ti": 0.89, "V": 0.09, "Al": -0.49}, "mean_basin_volumes_Å3": {"Ti": 12.0, "V": 15.0, "Al": 17.3}}, "structure": {"cell": {"a": 3.928, "c": 3.984}, "sites": [["Ti", "1a", 0, 0, 0], ["V", "1c", 0.5, 0.5, 0], ["Al", "2e", 0, 0.5, 0.5]], "relaxed_in": "r²SCAN", "starting_structure": "a calculated one from the Alexandria database"}, "ground_state": {"method": "r²SCAN", "program": "our DFT code", "energy_above_hull_meV_per_atom": 17, "magnetic_order": "antiferromagnetic"}, "run_times": {"this_property": ["Our DFT code, r²SCAN single point with Bader charges (8 atoms, 810 k-points, spin-polarised): 60 s on 4 vCPUs (Intel Xeon)."]}}